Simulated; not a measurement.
{"fragment": "AlCl2", "formula": "AlCl2", "face": "Al₃Ti(110)", "about": "Part of a network of reactions for the thermal atomic layer deposition of Al3Ti on itself. The slab was cut from the crystal at rev-vdW-DF2's lattice (a = 3.833, c = 8.610 Å), and is 8.1 Å thick, with its lowest 57% of atoms held and Al outermost. In rev-vdW-DF2 it had the lowest surface energy of 23 endings of 9 low-index faces that aren't polar, each in its smallest cell, at chemical potentials midway between those of the film's equilibria with its two neighbouring solids. In rev-vdW-DF2's tests of this slab with Cl, CO and an adatom, a finer k-mesh than the energies' moved an energy of adsorption by up to 0.03 eV (1.9%), a wider cell (where the site was the same) by 0.007 eV (0.5%), and more held layers by 0.07 eV (4.5%), where the percentages are of those energies' mean size.", "method": "Plane-wave PAW DFT. rev-vdW-DF2 made the structures and vibrations, from starts that learned potentials proposed, and r²SCAN+rVV10, optB88-vdW and RPBE are single points on those structures. optB88-vdW is close kin to rev-vdW-DF2, so their agreement shows little, and RPBE has no dispersion, so it binds large fragments too weakly. A star marks what is adsorbed. Each fragment is alone in its cell on a clean face, where a film that grows is crowded and rough. Energies are electronic, with no zero-point energy unless they say so. The slab is Al66Ti18, with its lowest 48 atoms held, in a cell of 1.40 nm² by 25 Å, with a dipole correction. Its k-mesh is 2×2 shifted for structures and 3×3 shifted for energies, which are extrapolated from a Gaussian smearing of 0.2 eV. Each energy had a search for lower electronic states. rev-vdW-DF2's also tested for a magnet, and the other methods have spin only where it found one. Free molecules and solids were relaxed in rev-vdW-DF2 too, in cells and meshes of their own, and each method has one cutoff for them and the slab. Atoms count as bonded within 1.22 times the sum of their covalent radii plus 0.1 Å, and hollows of different stacking aren't told apart. Wavenumbers are with the slab held still, so by the reduced mass the stretch of a bond to one of its atoms is too low, by up to about half where that atom is much the lighter.", "search": "The learned potential PET-MAD relaxed 112 starts, which were made by docking it at random sites. It then tried 64 changes to the lowest. Another learned potential relaxed 144 more starts. DFT relaxed 4 of the proposed structures.", "known_errors": ["Against 9 binding energies of H, O and small molecules on Ru, Rh and Ir, derived from measurements, the mean absolute error was 0.33 eV (29% of the mean size) in rev-vdW-DF2, 0.49 (43%) in r²SCAN+rVV10, 0.33 (29%) in optB88-vdW and 0.29 (25%) in RPBE. In rev-vdW-DF2, all of them were too strong. RPBE's error is mostly that of NH₃ and two alkanes, which it binds too weakly or not at all. In rev-vdW-DF2, 7 differences between them of over 0.2 eV (0.61 on average) were 25% off, and 100% had the right sign. So rev-vdW-DF2 missed our pass mark (0.2 eV and 25%, with differences under 50% off and 85% right in sign). Trends between faces are barely tested. No measured case had a halogen, a precursor or a large ligand, or was on Mo or a compound.", "In all 26 whole reactions that were checked against tabulated enthalpies (of metal halides, carbonyls and RuO₄), all four methods put the way from the gaseous precursor to the film too far uphill, by a mean 1.6 to 1.9 eV a molecule (47% to 57% of the mean size). Their spread doesn't show this error, and how it's shared among the steps is unknown.", "A random 75 early fragments were searched again, about three times as hard and from another seed. In rev-vdW-DF2 that found a state over 0.1 eV lower (3% of a mean formation energy) in 6 of them, by at most 0.8 eV. The larger ones among them had had about 50 to 65 starts on PET-MAD, where later ones have 112."], "first_starts_that_became_something_else_on_PET-MAD": {"AlCl* + Cl*": 4}, "formation_energy_eV": {"reaction": "Al(solid) + 2 HCl(g) → AlCl2* + H2(g)", "rev-vdW-DF2": -3.44, "r²SCAN+rVV10": -3.56, "optB88-vdW": -3.62, "RPBE": -2.84, "range": "0.78 eV, 23% of their mean size (0.18 eV without RPBE)", "signs": "agree"}, "in_rev-vdW-DF2": {"bonded": "Al to 4 Al and 1 Ti; Cl to 1 Al", "bonds_to_the_slab_Å": {"Al1–Ti(s)": [2.59], "Al1–Al(s)": [2.88, 2.89, 2.92, 2.92], "Cl2–Al(s)": [2.54]}, "own_bonds_Å": {"Al1–Cl2": 2.27, "Al1–Cl3": 2.19}, "bader_charge_e": -0.71, "bader_charges_e": {"Al1": 0.97, "Cl2": -0.86, "Cl3": -0.82}, "work_function_eV": {"clean": 4.3, "with_it": 4.61}, "d_band_centre_of_the_bonded_atoms_when_clean_eV": 1.23, "largest_move_of_a_slab_atom_Å": 0.11, "wavenumbers_cm-1": "32 49 59 110 131 168 185 368 444", "poses_and_their_eV_above_it_on_the_structures_mesh": [["Al to 4 Al and 1 Ti; Cl to 1 Al", 0.0], ["Al to 4 Al and 1 Ti; Cl to 1 Al (×2)", 0.0], ["Al to 4 Al and 1 Ti; Cl to 1 Al (×2)", 0.16]], "structure_Å": "Al1 0.00 0.00 1.31; Cl2 1.28 -1.45 2.51; Cl3 -1.14 1.16 2.78; Ti(s) 0.03 0.02 -1.28; Al(s) -1.35 -2.14 -0.05; Al(s) 1.41 2.18 -0.03; Al(s) 1.45 -2.17 0.08; Al(s) -1.38 2.21 0.00"}, "run_times": ["a search for a fragment's poses with the learned potential PET-MAD (87 atoms): 389 s on 16 vCPUs (Intel Xeon).", "relaxations with a learned potential, and not DFT (87 atoms): 20 s on one shared H100.", "rev-vdW-DF2 relaxation of a slab, 5 runs (84 to 87 atoms): 22 to 131 s each on 16 vCPUs (AMD EPYC, Intel Xeon).", "rev-vdW-DF2 single point on a slab, with a search for lower electronic states, 4 runs (84 to 87 atoms): 16 to 243 s each on 16 vCPUs (AMD EPYC, Intel Xeon).", "r²SCAN+rVV10 single point on a slab, with a search for lower electronic states, 2 runs (84 to 87 atoms): 87 to 167 s each on 16 vCPUs (AMD EPYC).", "optB88-vdW single point on a slab, with a search for lower electronic states, 2 runs (84 to 87 atoms): 23 to 41 s each on 16 vCPUs (AMD EPYC, Intel Xeon).", "RPBE single point on a slab, with a search for lower electronic states, 2 runs (84 to 87 atoms): 21 to 33 s each on 16 vCPUs (AMD EPYC, Intel Xeon).", "rev-vdW-DF2 force constants of an adsorbate by finite differences in the DFT code (87 atoms): 520 s on 16 vCPUs (Intel Xeon)."]}